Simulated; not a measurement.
{"formula": "Ca7Sn3N2", "space_group": "Cmmm", "property": "band gap", "method": {"name": "HSE06, without phonons or spin–orbit coupling, but for the values that name the coupling", "program": "dft", "known_error": "In our tests HSE06 closed several narrow gaps, of up to 0.3 eV, and an optical one of 0.75 eV. A zero can also be false where the real crystal has a lower symmetry."}, "notes": ["The calculation keeps the crystal's symmetry, so it could miss a gap that needs orbitals or charges to order, or atoms to pair."], "values": {"band_gap_eV": 0.0, "band_gap_with_spin_orbit_eV": 0.0}, "structure": {"cell": {"a": 4.848, "b": 24.102, "c": 4.939}, "sites": [["Ca", "2a", 0, 0, 0], ["Ca", "4i", 0, 0.1976, 0], ["Ca", "4i", 0, 0.4026, 0], ["Ca", "4j", 0, 0.0945, 0.5], ["Sn", "2c", 0.5, 0, 0.5], ["Sn", "4j", 0, 0.2911, 0.5], ["N", "4i", 0, 0.1035, 0]], "relaxed_in": "r²SCAN", "starting_structure": "a calculated one from the Alexandria database"}, "ground_state": {"method": "r²SCAN", "program": "dft", "energy_above_hull_meV_per_atom": 0, "band_gap_eV": 0.0, "band_gap_with_spin_orbit_eV": 0.0, "magnetic_order": "none"}, "notes_on_the_results": {"notes": ["The valence and conduction bands overlap, by at least 0.62 eV.", "When HSE06 is made self-consistent with spin–orbit coupling, any gap is still under 0.05 eV."]}, "run_times": {"this_property": ["HSE06 single point with band energies (12 atoms, 72 k-points, bands at 4 k-points): 34 s on 16 vCPUs (AMD EPYC).", "HSE06+SOC single point with band energies (12 atoms, 72 k-points, bands at 2 k-points): 2.6 min on 32 vCPUs (AMD EPYC).", "Together these used 93 vCPU-minutes."]}}